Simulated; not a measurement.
{"formula": "AgAu5", "space_group": "Amm2", "property": "orbital make-up of the electronic states", "method": {"name": "r²SCAN, with Löwdin's projections of the states", "program": "our DFT code", "known_error": "In our tests on 61 crystals, our DFT code and VASP agreed within 0.05 eV on a centre and 1 point on a share nine times in ten, but another choice of orbitals often changes a share by 10 to 60% of itself, and typically moves a centre by 0.1 eV, or by 0.3 for an early metal's d and 0.7 for a metal's p."}, "notes": ["Our DFT code projects the states on free atoms' orbitals, made orthogonal by Löwdin's method, and our own script averages over energy, so counts and shares are approximate.", "A shell's centre is the mean energy of the middle 80% of its filled states, over all its element's atoms, and its marks are the means around their 10% and 90% points. Its count includes its share of the bonds, so a formally empty shell has one too.", "Energies are from the Fermi level, and states are counted down to −12 eV. A shell may have gaps between its marks, so its centre is a mean and needn't be a level. Weight in a distant band can pull a mark far out, and the centre too.", "Densities of states are of both spins, and are converged to about 5%, except beside narrow peaks and in dips. Those at the Fermi level are averaged over about 0.1 eV, so beside a steep edge they take in its tail.", "These states are calculated without spin–orbit coupling, which would split Au 5d."], "caution": "Some of these results are doubtful; see the notes after them.", "structure": {"cell": {"a": 4.835, "b": 2.878, "c": 15.096}, "sites": [["Ag", "2a", 0, 0, 0], ["Au", "2a", 0, 0, 0.3341], ["Au", "2a", 0, 0, 0.6658], ["Au", "2b", 0.5, 0, 0.1103], ["Au", "2b", 0.5, 0, 0.4444], ["Au", "2b", 0.5, 0, 0.7777]], "relaxed_in": "r²SCAN", "starting_structure": "a calculated one from the Alexandria database"}, "values": {"filled_shells": {"Ag 4d": {"electrons_per_atom": 9.9, "centre_eV": -4.59, "lower_mark_eV": -6.2, "upper_mark_eV": -2.8}, "Au 5d": {"electrons_per_atom": 9.8, "centre_eV": -4.25, "lower_mark_eV": -6.3, "upper_mark_eV": -2.3}}, "states_at_the_fermi_level_per_eV_per_atom": 0.26, "mean_states_per_eV_per_atom_in_ranges_from_the_fermi_level": {"−1.5 to 0 eV": 0.26, "−0.3 to 0 eV": 0.25, "0 to 0.3 eV": 0.27, "0 to 1.5 eV": 0.26}, "shares_at_the_fermi_level_percent": {"Au 5d": 24, "Ag 4d": 3, "the rest": 73}, "states_at_the_fermi_level_per_eV_per_atom_of_its_element": {"Ag 4d": 0.041, "Au 5d": 0.074}}, "ground_state": {"method": "r²SCAN", "program": "our DFT code", "energy_above_hull_meV_per_atom": 14, "magnetic_order": "none"}, "notes_on_the_results": {"notes": ["Within 1.5 eV of the Fermi level the density of states, per eV and atom and averaged over about 0.1 eV, is highest (0.29) at +0.35 eV. Within 1.5 eV of the Fermi level it is lowest (0.24) at +1.05 eV.", "The rest of the states lies in shells that aren't named, such as most elements' outer s, or in no orbital, as between the atoms. At the Fermi level it is so large that the named shells are a poor description. Most metals' empty p shells aren't projected on, so their neighbours' counts and shares take in part of that weight."]}, "run_times": {"this_property": ["Our DFT code, r²SCAN single point with density of states (6 atoms, 1,352 k-points, 7,406-point k-mesh for the density of states): 2.1 min on 16 vCPUs (Intel Xeon)."]}}